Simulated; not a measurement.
{"property": "core-level binding energies and their shifts (XPS)", "surface": "bare β-Si₃N₄(10-10)", "species": "HfCl4 (hafnium tetrachloride), after a reaction on the surface. It is split into Cl2Hf (bonded to the surface's N and Si) and 2 × Cl (bonded to the surface's Si). Within the adsorbate 2 Hf–Cl bonds opened. Within the slab 2 Si–N bonds opened.", "structure_from": "r²SCAN+rVV10 in our DFT code relaxed it, after a search with a learned potential. That search was for the whole adsorbate and met this product on the way, so other products may lie lower, and the barrier to it wasn't calculated. In that functional it lies at -6.36 eV from the clean slab and the free adsorbate.", "series": ["Core levels of the products of the adsorption of the compounds MCl4 on bare β-Si₃N₄(10-10), changing the central atom M"], "slab": "The slab was cut from the bulk crystal, with six planes of Si. Its lowest layers are held at the bulk's places, and their cut bonds are capped with H. Its top was annealed with the learned potential PET-MAD-S 1.6, and r²SCAN+rVV10 then chose among several forms. Here its cell has 36 Si, 48 N, 12 H, Hf and 4 Cl in all, on 1.32 nm², which makes 0.76 of the added species per nm². This is the cleaved face, on which half of the threefold Si atoms have sunk towards a fourth N. It has states in the gap.", "definition": "A binding energy is the energy that takes one electron out of that atom's core shell, with the other electrons relaxed and the nuclei held, as in the main line of an X-ray photoelectron spectrum (XPS). It counts from the clean face's vacuum level, with the substrate's own lines held where they are on the clean face, as spectra are aligned in practice. A measured spectrum counts from the sample's Fermi level, and so lies several eV lower, so it's the distances between the lines here, the substrate's included, that compare with one. A shift is this line less the other, so that a positive one is a higher binding energy. Its initial-state part is the change in the depth of the shell's Kohn–Sham level without a hole, and its final-state part is the rest, which is negative where the hole is better screened. Satellites, multiplets and vibrations are left out.", "method": "Plane-wave PAW DFT in VASP 6.6.1, in r²SCAN, HSE06 and PBEsol, all on that one structure, with a cutoff of 450 eV, real-space projectors, Gaussian smearing of 0.05 eV, the Γ point, and the Coulomb kernel cut off across the vacuum. The PAW files are Si_GW, N_GW, H, Hf_sv_GW and Cl_GW. Each energy is the difference of two self-consistent total energies, with and without the hole (ΔSCF). The hole is spherical and has no spin, and the rest of the core is frozen. The runs have no spin. The electron leaves the slab. Our own classical correction turns the thin slab, with a hole in every cell, into a thick solid with one hole. It treats the hole as a charge in a layered dielectric (after Komsa and Pasquarello, Phys. Rev. Lett. 110, 095505, 2013), whose permittivity is the slab's own answer to a field in r²SCAN. With a hole the bands' fillings are held, with few or no empty bands, so VASP's warnings of too few bands and of their order are expected. The energy is minimised until a step gains under 3 meV, or for at most 16 steps (twice, if those still gain over 30), in PBEsol from the ground state's orbitals, and then in each other functional from the last one's. That aims at the state which grows out of the ground state, though where the hole pulls an empty level down, electrons can drift into it. Charges are Bader's, from critic2, and count the hole's own. They're only a rough guide to a shift, since a hole makes its atom's basin swell, and the border between two atoms of one element moves easily. So a species' gain of Bader electrons overstates what the hole draws from the slab, most of all where its atom is bonded to the surface. A bond here is a distance within about 0.4 Å of the sum of two covalent radii.", "scale": "The calculation gives only differences, so each functional is made to match one measured line of each element, which no shift depends on: Hf 4f7/2 at 14.2 eV from the Fermi level in hafnium (as given by the X-Ray Data Booklet), with HSE06 made to match r²SCAN on HfCl4 gas instead; Cl 2p3/2 at 207.39 eV in HCl gas (as given by Beach, 1985); N 1s at 405.52 eV in NH3 gas (as given by Jana and Herbert, 2023); Si 2p3/2 at 107.1 eV in SiH4 gas (our estimate from the 107.3 eV that Ozaki et al., 2016 give for Si 2p, which we take for the doublet's centre). ", "known_errors": "Our lab check was on OH, water and small molecules on oxides, half of them on TiO₂. r²SCAN missed 14 measured shifts between two lines of one element in one sample by 0.30 eV on average, or 11% of their mean size (HSE06 by 0.31 eV and PBEsol by 0.29 eV), and by 1.1 at most, and had the right sign in 14 of the 14 of 0.2 eV or more. It missed 4 distances between lines of unlike elements by 0.34 eV on average, or 0.16% (HSE06 by 0.26 eV and PBEsol by 0.53 eV), and by 0.5 at most. That met our own marks. It had no case like this one, with such a species on this sort of substrate, so these values' errors may be larger. A transition metal's own line in a compound is less sure: r²SCAN missed 6 measured shifts of Ti, Cr, Fe and Co between gases by 0.45 eV on average, or 18% (HSE06 by 0.30 eV). The scale of Hf is set in a metallic crystal, and carries over to other materials less well. On such scales r²SCAN's binding energies of gases were off from measurements by -0.1 to +0.1 eV for Sn, -1.2 to -0.3 eV for Ti, -1.1 to -0.3 eV for Cr, +0.3 to +0.4 eV for Fe and +0.2 to +0.9 eV for Co (at most 0.3%), and no other element was tested. A distance between such a line and another element's has that error too, and shifts between like compounds should be surer. On the molecules by which we chose the PAW files, r²SCAN's shifts differed on average from those of all-electron PySCF, whose whole core relaxes, by 0.04 eV for Hf (2%; 3 molecules; 0.25 eV in the final-state part alone), 0.09 eV for Cl (3%; 7 molecules; 0.03 eV in the final-state part alone), 0.04 eV for N (1%; 8 molecules; 0.02 eV in the final-state part alone) and 0.18 eV for Si (7%; 6 molecules; 0.11 eV in the final-state part alone). In tests on a few insulators and semiconductors, a line moved by 0.03 eV on average and 0.16 at most with the holes twice as far apart, at the same coverage (21 holes, in PBEsol); by 0.03 eV on average and 0.10 at most with a thicker slab (9 holes, in PBEsol); by 0.01 eV on average and 0.08 at most with a finer k-mesh (15 holes, in PBEsol); by 0.03 eV on average and 0.13 at most with a cutoff of 600 eV and exact projectors (9 holes, in r²SCAN). Between our thin slabs of one compound, the distance of the substrate's own lines from each other varies by up to about 0.4 eV (0.7 in SrTiO₃). No shift of a surface species from a free molecule was checked against measurements, and such a one also has the error of the face's vacuum level. The lines are for this coverage, and include the field of the species in the other cells. In three PBEsol tests outside metals, a quarter of the coverage moved a line by 0.14 to 0.37 eV, or 14 to 27% of the species' change to the vacuum level. A line also depends on its structure: bonds 0.02 Å shorter moved one molecule's Hf 4f by 0.22 eV.", "substrate": {"about": "Its own lines are of a hole on one atom near the clean slab's middle, which is only 2 Å under its outermost atoms, moved by their initial-state shifts to the mean of that element's atoms there.", "binding_energy_eV": {"Si 2p3/2": {"r²SCAN": 107.39, "HSE06": 107.44, "PBEsol": 107.27}, "N 1s": {"r²SCAN": 403.51, "HSE06": 403.59, "PBEsol": 403.66}}, "standard_deviation_of_those_atoms'_levels_in_r²SCAN_eV": {"Si": 0.34, "N": 0.62}, "electronic_permittivity_in_the_slab's_middle_in_r²SCAN": 4.0, "change_of_the_vacuum_level_from_the_clean_face's_in_r²SCAN_eV": -0.18}, "lines": [{"line": "Hf 4f7/2", "atom": "Hf1", "which_is": "Hf in Cl2Hf, bonded to 2 Cl, and to 3 N of the surface", "atoms_like_it_with_itself": 1, "bond_lengths_ang": {"Cl": [2.32, 2.73], "surface N": [2.0, 2.01, 2.35]}, "height_over_the_clean_face's_outermost_heavy_atom_ang": 1.4, "rerun": "So r²SCAN and HSE06 were run again from r²SCAN's own ground state, which stops sooner, with less of that transfer, and those are the values here. Where a transfer is real, the first value may be the better one. PBEsol's correction for the images takes the new dipole too. At first r²SCAN gave 22.70 eV.", "doubt": "Its energy was slow to settle, probably as electrons drifted into a level that the hole pulls down. So every functional's value may include some or all of that transfer, and a measured line may be split, or lie higher. ", "binding_energy_eV": {"r²SCAN": 22.92, "HSE06": 23.0, "PBEsol": 22.5}, "shifts": [{"from": "free HfCl4's Hf bonded to 4 Cl", "eV": {"r²SCAN": -1.35, "HSE06": -1.27, "PBEsol": -1.38}, "initial-state_part_in_r²SCAN_eV": 0.2, "final-state_part_in_r²SCAN_eV": -1.55}], "in_r²SCAN": {"bader_charge_without_and_with_the_hole_e": [2.32, 2.3], "species'_gain_of_bader_electrons_with_the_hole": 0.69, "correction_for_the_hole's_images_already_included_eV": 2.08}}, {"line": "Cl 2p3/2", "atom": "Cl2", "which_is": "Cl in Cl2Hf, bonded to Hf, and to Si of the surface", "atoms_like_it_with_itself": 1, "bond_lengths_ang": {"Hf": [2.73], "surface Si": [2.21]}, "height_over_the_clean_face's_outermost_heavy_atom_ang": 2.4, "binding_energy_eV": {"r²SCAN": 206.44, "HSE06": 206.5, "PBEsol": 206.36}, "shifts": [{"from": "free HfCl4's Cl bonded to Hf", "eV": {"r²SCAN": 0.31, "HSE06": 0.35, "PBEsol": 0.22}, "initial-state_part_in_r²SCAN_eV": 1.61, "final-state_part_in_r²SCAN_eV": -1.3}], "in_r²SCAN": {"bader_charge_without_and_with_the_hole_e": [-0.72, -0.01], "species'_gain_of_bader_electrons_with_the_hole": 0.29, "correction_for_the_hole's_images_already_included_eV": 2.19}}, {"line": "Cl 2p3/2", "atom": "Cl3", "which_is": "Cl, bonded to Si of the surface", "atoms_like_it_with_itself": 2, "bond_lengths_ang": {"surface Si": [2.06]}, "height_over_the_clean_face's_outermost_heavy_atom_ang": 2.5, "binding_energy_eV": {"r²SCAN": 205.41, "HSE06": 205.43, "PBEsol": 205.38}, "shifts": [{"from": "free HfCl4's Cl bonded to Hf", "eV": {"r²SCAN": -0.72, "HSE06": -0.72, "PBEsol": -0.76}, "initial-state_part_in_r²SCAN_eV": 0.16, "final-state_part_in_r²SCAN_eV": -0.88}], "in_r²SCAN": {"bader_charge_without_and_with_the_hole_e": [-0.77, 0.01], "species'_gain_of_bader_electrons_with_the_hole": 0.2, "correction_for_the_hole's_images_already_included_eV": 2.23}}, {"line": "Cl 2p3/2", "atom": "Cl4", "which_is": "Cl in Cl2Hf, bonded to Hf", "atoms_like_it_with_itself": 1, "bond_lengths_ang": {"Hf": [2.32]}, "height_over_the_clean_face's_outermost_heavy_atom_ang": 3.3, "binding_energy_eV": {"r²SCAN": 205.09, "HSE06": 205.16, "PBEsol": 205.07}, "shifts": [{"from": "free HfCl4's Cl bonded to Hf", "eV": {"r²SCAN": -1.03, "HSE06": -0.99, "PBEsol": -1.07}, "initial-state_part_in_r²SCAN_eV": 0.14, "final-state_part_in_r²SCAN_eV": -1.17}], "in_r²SCAN": {"bader_charge_without_and_with_the_hole_e": [-0.61, 0.1], "species'_gain_of_bader_electrons_with_the_hole": 0.34, "correction_for_the_hole's_images_already_included_eV": 2.32}}, {"line": "N 1s", "atom": "N5", "which_is": "surface N bonded to 3 Si, and to Hf of the species", "atoms_like_it_with_itself": 1, "bond_lengths_ang": {"Si": [1.74, 1.79, 1.79], "species Hf": [2.35]}, "height_over_the_clean_face's_outermost_heavy_atom_ang": -0.3, "binding_energy_eV": {"r²SCAN": 404.5, "HSE06": 404.65, "PBEsol": 404.59}, "shifts": [{"from": "the substrate's own line", "eV": {"r²SCAN": 0.99, "HSE06": 1.07, "PBEsol": 0.93}, "initial-state_part_in_r²SCAN_eV": 1.06, "final-state_part_in_r²SCAN_eV": -0.07}], "in_r²SCAN": {"bader_charge_without_and_with_the_hole_e": [-2.28, -1.73], "correction_for_the_hole's_images_already_included_eV": 2.02}}, {"line": "Si 2p3/2", "atom": "Si6", "which_is": "surface Si bonded to 3 N, and to Cl of the species", "atoms_like_it_with_itself": 2, "bond_lengths_ang": {"N": [1.71, 1.72, 1.72], "species Cl": [2.06]}, "height_over_the_clean_face's_outermost_heavy_atom_ang": 0.4, "binding_energy_eV": {"r²SCAN": 108.11, "HSE06": 108.18, "PBEsol": 107.94}, "shifts": [{"from": "the substrate's own line", "eV": {"r²SCAN": 0.72, "HSE06": 0.74, "PBEsol": 0.67}, "initial-state_part_in_r²SCAN_eV": 0.62, "final-state_part_in_r²SCAN_eV": 0.1}], "in_r²SCAN": {"bader_charge_without_and_with_the_hole_e": [3.05, 2.91], "range_of_the_like_atoms'_initial-state_shifts_from_this_one_eV": [0.0, 0.18], "correction_for_the_hole's_images_already_included_eV": 2.06}}, {"line": "Si 2p3/2", "atom": "Si7", "which_is": "surface Si bonded to 3 N, and to Cl of the species", "atoms_like_it_with_itself": 1, "bond_lengths_ang": {"N": [1.68, 1.68, 1.74], "species Cl": [2.21]}, "height_over_the_clean_face's_outermost_heavy_atom_ang": 0.4, "binding_energy_eV": {"r²SCAN": 108.57, "HSE06": 108.7, "PBEsol": 108.38}, "shifts": [{"from": "the substrate's own line", "eV": {"r²SCAN": 1.18, "HSE06": 1.26, "PBEsol": 1.11}, "initial-state_part_in_r²SCAN_eV": 1.19, "final-state_part_in_r²SCAN_eV": -0.01}], "in_r²SCAN": {"bader_charge_without_and_with_the_hole_e": [3.02, 2.83], "correction_for_the_hole's_images_already_included_eV": 2.04}}, {"line": "N 1s", "atom": "N8", "which_is": "surface N bonded to 2 Si, and to Hf of the species", "atoms_like_it_with_itself": 2, "bond_lengths_ang": {"Si": [1.73, 1.74], "species Hf": [2.01]}, "height_over_the_clean_face's_outermost_heavy_atom_ang": 0.0, "binding_energy_eV": {"r²SCAN": 403.09, "HSE06": 403.21, "PBEsol": 403.25}, "shifts": [{"from": "the substrate's own line", "eV": {"r²SCAN": -0.42, "HSE06": -0.38, "PBEsol": -0.41}, "initial-state_part_in_r²SCAN_eV": -0.16, "final-state_part_in_r²SCAN_eV": -0.26}], "in_r²SCAN": {"bader_charge_without_and_with_the_hole_e": [-2.04, -1.58], "range_of_the_like_atoms'_initial-state_shifts_from_this_one_eV": [0.0, 0.1], "correction_for_the_hole's_images_already_included_eV": 2.02}}, {"line": "N 1s", "atom": "N9", "which_is": "surface N bonded to 3 Si", "atoms_like_it_with_itself": 1, "bond_lengths_ang": {"Si": [1.74, 1.75, 1.77]}, "height_over_the_clean_face's_outermost_heavy_atom_ang": -2.0, "binding_energy_eV": {"r²SCAN": 402.69, "HSE06": 402.74, "PBEsol": 402.85}, "shifts": [{"from": "the substrate's own line", "eV": {"r²SCAN": -0.82, "HSE06": -0.84, "PBEsol": -0.81}, "initial-state_part_in_r²SCAN_eV": -0.72, "final-state_part_in_r²SCAN_eV": -0.1}], "in_r²SCAN": {"bader_charge_without_and_with_the_hole_e": [-2.31, -1.73], "correction_for_the_hole's_images_already_included_eV": 1.92}}, {"line": "N 1s", "atom": "N10", "which_is": "surface N bonded to 3 Si", "atoms_like_it_with_itself": 1, "bond_lengths_ang": {"Si": [1.73, 1.74, 1.77]}, "height_over_the_clean_face's_outermost_heavy_atom_ang": -2.0, "binding_energy_eV": {"r²SCAN": 403.57, "HSE06": 403.64, "PBEsol": 403.69}, "shifts": [{"from": "the substrate's own line", "eV": {"r²SCAN": 0.06, "HSE06": 0.05, "PBEsol": 0.03}, "initial-state_part_in_r²SCAN_eV": 0.14, "final-state_part_in_r²SCAN_eV": -0.08}], "in_r²SCAN": {"bader_charge_without_and_with_the_hole_e": [-2.3, -1.72], "correction_for_the_hole's_images_already_included_eV": 1.92}}], "agreement_of_the_functionals": {"shifts_whose_sign_they_agree_on": 9, "shifts_whose_sign_they_disagree_on": 0, "other_shifts_within_0.1_eV_of_zero_in_one_or_more": 1, "their_mean_span": "0.08 eV, or 11% of the shifts' mean size"}, "clean_face's_top_atoms'_binding_energies_in_r²SCAN_eV": ["N bonded to 2 Si, 0.0 Å deep: 400.91", "Si bonded to 3 N, 0.1 Å deep: 108.28", "N bonded to 3 Si, 0.4 Å deep: 403.96", "Si bonded to 4 N, 0.7 Å deep: 106.92", "Si bonded to 4 N, 0.6 Å deep: 108.38", "N bonded to 4 Si, 1.9 Å deep: 404.13"], "structure": {"about": "In Å, with z along the outward normal. The atoms with lines are numbered, and the rest of the species and the slab's nearest atoms follow.", "cell_ang": [[11.558, 0.0, 0.0], [-1.572, 11.451, 0.0], [0.0, 0.0, 20.0]], "atoms": ["Hf1 0.00 0.00 0.00", "Cl2 1.49 2.02 1.07", "Cl3 4.41 0.24 1.11", "Cl4 -0.83 -0.87 1.98", "N5 1.14 1.28 -1.60", "Si6 4.44 0.60 -0.91", "Si7 2.20 2.51 -0.96", "N8 0.68 -1.35 -1.33", "N9 5.82 2.20 -3.36", "N10 -1.31 -1.53 -3.35", "Cl -2.96 -3.44 1.09", "N 3.82 2.16 -1.29", "N 1.70 4.05 -1.39", "N 3.41 -0.54 -1.67", "N 6.06 0.31 -1.41", "Si -0.17 -2.42 -2.39", "Si 5.70 2.11 -5.10", "Si -2.35 -0.51 -2.39", "Si 1.80 -0.29 -2.13", "Si 7.04 1.46 -2.37", "Si -1.48 -1.71 -5.10", "Si 4.83 3.26 -2.36", "Si -0.51 1.72 -2.15", "N -1.41 0.50 -1.33", "Si -2.82 -3.25 -0.93", "N -0.43 -0.51 -5.77", "N 6.25 0.52 -5.55", "N -3.28 -1.62 -1.37", "N 1.59 -0.39 -3.80", "N -1.14 -3.50 -1.37", "N 6.75 3.31 -5.77", "N 4.06 2.43 -5.55", "N -0.60 1.50 -3.82", "N -0.93 -3.29 -5.55", "N -3.12 -1.38 -5.55"]}, "run_times": ["the ground state of a slab in VASP, in PBEsol and then r²SCAN and then HSE06, with its answer to a field (101 atoms): 779 s on 16 vCPUs (AMD EPYC).", "a core hole of a slab in VASP, in PBEsol and then r²SCAN and then HSE06, 10 runs (101 atoms): 352 to 665 s each on 16 vCPUs (AMD EPYC, Intel Xeon).", "a core hole of a slab in VASP, in r²SCAN and then HSE06 (101 atoms): 496 s on 16 vCPUs (Intel Xeon)."]}